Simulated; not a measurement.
{"formula": "LaZn2Ge", "space_group": "P4/mmm", "property": "electric field gradients and quadrupole couplings", "method": {"name": "r²SCAN", "program": "dft", "known_error": "In our tests on 74 crystals, 83 quadrupole couplings of various elements lay typically 10% from the measured ones, and within 25% four times in five, though small ones can be far off."}, "notes": ["The gradients are for atoms at rest. Vzz is the tensor's principal value of largest size. A coupling is the size of eQVzz/h, for the isotope's tabulated quadrupole moment Q (Stone, IAEA, INDC(NDS)-0833, 2021)."], "caution": "Some of these results are doubtful; see the notes after them.", "structure": {"cell": {"a": 4.333, "c": 4.622}, "sites": [["La", "1a", 0, 0, 0], ["Zn", "2e", 0, 0.5, 0.5], ["Ge", "1c", 0.5, 0.5, 0]], "relaxed_in": "r²SCAN", "starting_structure": "a guess, made by putting other elements into a known structure and scaling its cell"}, "values": {"sites": {"La": {"Vzz_1e21_V_per_m2": 7.58, "asymmetry": 0.0, "Vzz_axis": "along c", "isotope": "139La", "quadrupole_coupling_size_MHz": 37.7, "highest_NQR_line_MHz": 8.09}, "Zn": {"Vzz_1e21_V_per_m2": 1.29, "asymmetry": 0.48, "isotope": "67Zn", "quadrupole_coupling_size_MHz": 3.82, "highest_NQR_line_MHz": 1.1}, "Ge": {"Vzz_1e21_V_per_m2": 16.9, "asymmetry": 0.0, "isotope": "73Ge", "quadrupole_coupling_size_MHz": 80.2, "highest_NQR_line_MHz": 13.4}}}, "ground_state": {"method": "r²SCAN", "program": "dft", "energy_above_hull_meV_per_atom": 334, "magnetic_order": "none"}, "notes_on_the_results": {"notes": ["At Zn and Ge, a coarser mesh of k-points may change the gradient by up to a quarter, or by 0.04 × 10²¹ V/m² where it is small."]}, "run_times": {"this_property": ["r²SCAN single point with electric field gradients (4 atoms, 11,016 k-points): 16 s on 16 vCPUs (AMD EPYC).", "r²SCAN single point with electric field gradients (4 atoms, 4,608 k-points): 28 s on 4 vCPUs (AMD EPYC).", "Together these used 6.1 vCPU-minutes."]}}